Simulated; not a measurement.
{"formula": "WMo5Rh6", "space_group": "Cmmm", "property": "orbital make-up of the electronic states", "method": {"name": "r²SCAN, with Löwdin's projections of the states", "program": "our DFT code", "known_error": "In our tests on 61 crystals, our DFT code and VASP agreed within 0.05 eV on a centre and 1 point on a share nine times in ten, but another choice of orbitals often changes a share by 10 to 60% of itself, and typically moves a centre by 0.1 eV, or by 0.3 for an early metal's d and 0.7 for a metal's p."}, "notes": ["Our DFT code projects the states on free atoms' orbitals, made orthogonal by Löwdin's method, and our own script averages over energy, so counts and shares are approximate.", "A shell's centre is the mean energy of the middle 80% of its filled states, over all its element's atoms, and its marks are the means around their 10% and 90% points. Its count includes its share of the bonds, so a formally empty shell has one too.", "Energies are from the Fermi level, and states are counted down to −12 eV, or −17 for W 5d and Mo 4d. A shell may have gaps between its marks, so its centre is a mean and needn't be a level. Weight in a distant band can pull a mark far out, and the centre too.", "Densities of states are of both spins, and are converged to about 5%, except beside narrow peaks and in dips. Those at the Fermi level are averaged over about 0.1 eV, so beside a steep edge they take in its tail.", "The rest of the states lies in shells that aren't named, such as most elements' outer s, or in no orbital, as between the atoms. Most metals' empty p shells aren't projected on, so their neighbours' counts and shares take in part of that weight.", "These states are calculated without spin–orbit coupling, which would split W 5d."], "values": {"filled_shells": {"W 5d": {"electrons_per_atom": 4.8, "centre_eV": -3.04, "lower_mark_eV": -5.4, "upper_mark_eV": -0.7}, "Mo 4d": {"electrons_per_atom": 5.1, "centre_eV": -2.85, "lower_mark_eV": -5.3, "upper_mark_eV": -0.7}, "Rh 4d": {"electrons_per_atom": 8.1, "centre_eV": -3.26, "lower_mark_eV": -5.3, "upper_mark_eV": -1.1}}, "states_at_the_fermi_level_per_eV_per_atom": 0.47, "mean_states_per_eV_per_atom_in_ranges_from_the_fermi_level": {"−1.5 to 0 eV": 0.94, "−0.3 to 0 eV": 0.56, "0 to 0.3 eV": 0.47, "0 to 1.5 eV": 0.89}, "shares_at_the_fermi_level_percent": {"Mo 4d": 48, "Rh 4d": 33, "W 5d": 8, "the rest": 11}, "states_at_the_fermi_level_per_eV_per_atom_of_its_element": {"W 5d": 0.45, "Mo 4d": 0.55, "Rh 4d": 0.31}}, "structure": {"cell": {"a": 3.859, "b": 11.579, "c": 7.794}, "sites": [["W", "2a", 0, 0, 0], ["Mo", "2d", 0, 0, 0.5], ["Mo", "4i", 0, 0.3327, 0], ["Mo", "4j", 0, 0.3335, 0.5], ["Rh", "4l", 0, 0.5, 0.2489], ["Rh", "8n", 0, 0.1665, 0.2496]], "relaxed_in": "r²SCAN", "starting_structure": "a calculated one from the Alexandria database"}, "ground_state": {"method": "r²SCAN", "program": "our DFT code", "energy_above_hull_meV_per_atom": 16, "magnetic_order": "none"}, "notes_on_the_results": {"notes": ["Within 1.5 eV of the Fermi level the density of states, per eV and atom and averaged over about 0.1 eV, is highest (1.29) at the lower end of that range. Within 1.5 eV of the Fermi level it is lowest (0.47) at +0.20 eV."]}, "run_times": {"this_property": ["Our DFT code, r²SCAN single point with density of states (12 atoms, 500 k-points, 2,916-point k-mesh for the density of states): 38 s on 16 vCPUs (AMD EPYC)."]}}